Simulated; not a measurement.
{"formula": "Ti5B2Se", "space_group": "I4/mcm", "property": "Bader charges", "method": {"name": "r²SCAN, with Bader's analysis of the density", "program": "our DFT code", "known_error": "In our tests on over 100 crystals, our DFT code's and VASP's mean charges of an element differed by 0.01 e in the median, and by about 0.3 e at most, in perchlorates, where our DFT code's match a calculation with all the electrons."}, "notes": ["Sites are numbered by element in the order of the structure's list, and are given only where an element's atoms differ by 0.05 e or more.", "A Bader charge is not an oxidation state: in a salt it's usually smaller, and in an alloy it also counts how the atoms share the space.", "Our own script averages the atoms' charges, and gives any maximum of the density on a bond between two like atoms of a non-metal or metalloid to those atoms.", "Electrons between the atoms, as in an electride, count as an atom's unless the density has a maximum there.", "The remaining notes are on the crystal's structure and ground state.", "r²SCAN can give a metal moments that are too large, or that the real one lacks, and can choose the wrong order."], "values": {"mean_charges_e": {"Ti": 1.09, "B": -1.83, "Se": -1.81}, "charges_of_unlike_sites_e": {"Ti1": 1.0, "Ti2": 1.12}, "mean_basin_volumes_Å3": {"Ti": 11.2, "B": 13.8, "Se": 22.4}}, "structure": {"cell": {"a": 6.066, "c": 11.54}, "sites": [["Ti", "4c", 0, 0, 0], ["Ti", "16l", 0.1712, 0.6712, 0.1344], ["B", "8h", 0.3899, 0.8899, 0], ["Se", "4a", 0, 0, 0.25]], "relaxed_in": "r²SCAN", "starting_structure": "a calculated one from the Alexandria database"}, "ground_state": {"method": "r²SCAN", "program": "our DFT code", "energy_above_hull_meV_per_atom": 28, "magnetic_order": "antiferromagnetic"}, "run_times": {"this_property": ["Our DFT code, r²SCAN single point with Bader charges (32 atoms, 216 k-points, spin-polarised): 1.9 min on 16 vCPUs (AMD EPYC)."]}}